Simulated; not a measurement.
{"formula": "Zr3TiN", "space_group": "Pm-3m", "property": "electric field gradients and quadrupole couplings", "method": {"name": "r²SCAN", "program": "dft", "known_error": "In our tests on 74 crystals, none a known magnet or with a U, 83 quadrupole couplings lay typically 10% from the measured ones, but small ones can be far off, and in four salts with nearly degenerate d orbitals Fe's Mössbauer splittings were mostly 1.6 to 3 times too large."}, "notes": ["The gradients are for atoms at rest. Vzz is the tensor's principal value of largest size. A coupling is the size of eQVzz/h, for the isotope's tabulated quadrupole moment Q (Stone, IAEA, INDC(NDS)-0833, 2021).", "The gradients are those of the magnetic state, whose order, uneven filling of the orbitals or slight distortion can give a site a gradient or an asymmetry that the structure's symmetry forbids. Where it makes a site's atoms differ, the largest is given. An NQR line leaves out the hyperfine field of that order, which would split it.", "The remaining notes are on the crystal's structure and ground state.", "r²SCAN can give a metal moments that are too large, or that the real one lacks, and can choose the wrong order."], "structure": {"cell": {"a": 4.505}, "sites": [["Zr", "3c", 0, 0.5, 0.5], ["Ti", "1a", 0, 0, 0], ["N", "1b", 0.5, 0.5, 0.5]], "relaxed_in": "r²SCAN", "starting_structure": "a calculated one from the Alexandria database"}, "values": {"sites": {"Zr": {"Vzz_1e21_V_per_m2": -13.4, "asymmetry": 0.0, "Vzz_axis": "along ⟨100⟩ (towards a neighbouring N)", "isotope": "91Zr", "quadrupole_coupling_size_MHz": 57.1, "highest_NQR_line_MHz": 17.1}, "Ti": {"Vzz_1e21_V_per_m2": 0.0}, "N": {"Vzz_1e21_V_per_m2": 0.0}}}, "ground_state": {"method": "r²SCAN", "program": "dft", "energy_above_hull_meV_per_atom": 77, "magnetic_order": "antiferromagnetic"}, "notes_on_the_results": {"notes": ["Among the atoms of Zr, Vzz lies along 3 different directions."]}, "run_times": {"this_property": ["r²SCAN single point with electric field gradients, 2 runs (10 atoms, spin-polarised): 12 s (1,024 k-points) and 14 s (13×13×13 k-mesh) on 16 vCPUs (AMD EPYC)."]}}